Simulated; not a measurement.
{"formula": "ScAl3", "space_group": "Pm-3m", "property": "the elastic constants, and the bulk, shear and Young's moduli, in a hybrid", "method": {"name": "small strains in a hybrid, starting from the crystal as relaxed in r²SCANh", "program": "dft", "run_in": "r²SCANh", "as_run": ["The DFT code strained the relaxed crystal in r²SCANh. Its stresses are corrected for a coarse k-mesh by runs of r²SCAN. r²SCAN has next to no gap there, so that correction is rough. With unscreened exchange a metal's shear constants may be further off."], "in_general": "The crystal is strained slightly along each independent direction, in the hybrid that relaxed it and its own magnetic order. Each cell's atoms are relaxed on a coarse k-mesh, and r²SCAN's change of stress on a fine one corrects for that, except in a magnetic or correlated insulator, or where a strain nearly closes r²SCAN's gap. The moduli are Hill's means at 0 K. The DFT code relaxes the crystal and each strained cell's atoms, and gives the stresses. Our own scripts combine them and fit the constants."}, "caution": "Some of these results are doubtful; see the notes after them.", "values": {"bulk_modulus_in_GPa": 96, "shear_modulus_in_GPa": 82, "Young's_modulus_in_GPa": 192}, "structure": {"cell": {"a": 4.082}, "sites": [["Sc", "1a", 0, 0, 0], ["Al", "3c", 0, 0.5, 0.5]], "relaxed_in": "r²SCANh", "starting_structure": "a calculated one from the Materials Project"}, "notes_on_the_results": {"notes": ["The DFT code strained the relaxed crystal in r²SCANh. Its stresses are corrected for a coarse k-mesh by runs of r²SCAN. r²SCAN has next to no gap there, so that correction is rough. With unscreened exchange a metal's shear constants may be further off.", "Elastic constants in GPa (atoms relaxed under strains of about 2%): C₁₁ = 204, C₁₂ = 41.9, C₄₄ = 83.3.", "A polycrystal, by Hill's mean: bulk modulus 95.9 GPa, shear modulus 82.4 GPa, Young's modulus 192 GPa, Poisson's ratio 0.17.", "With 686 k-points on the coarse mesh in place of 500, the bulk and shear moduli are 96.0 and 82.2 GPa, and single strains' stiffnesses move by up to 1%.", "Held at the hybrid's lattice and not its own, and with its atoms relaxed, r²SCAN gives a bulk modulus of 95.2 GPa and a shear modulus of 80.4 GPa."], "on_the_method": {"caveats": ["With 686 k-points on the coarse mesh in place of 500, the bulk and shear moduli are 96.0 and 82.2 GPa, and single strains' stiffnesses move by up to 1%."]}}, "run_times": {"this_calculation": ["r²SCAN relaxation in a fixed cell for the elastic constants, 3 runs (4 atoms, 18×18×18 k-mesh, 1 step): 3 to 9 s each on 16 vCPUs (AMD EPYC), summing to 20 s.", "r²SCANh relaxation in a fixed cell for the elastic constants, 2 runs (4 atoms, 500 k-points, 1 step): 56 to 73 s each on 16 vCPUs.", "r²SCAN single point for the elastic constants, 4 runs (4 atoms): from 2 s to 3 s (both of those: 686 k-points) on 4 vCPUs, summing to 11 s.", "r²SCAN single point for the elastic constants, 2 runs (4 atoms, 18×18×18 k-mesh): 5 s each on 16 vCPUs (AMD EPYC).", "r²SCANh single point for the elastic constants, 2 runs (4 atoms, 686 k-points): 51 to 54 s each on 16 vCPUs.", "Together these used 71 vCPU-minutes."]}}